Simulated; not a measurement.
{"formula": "Ta4Mo3Rh", "space_group": "Pmmm", "property": "plasma frequency and Fermi velocity", "method": {"name": "r²SCAN", "program": "The DFT code and BoltzTraP2 26.3.1", "known_error": "In our tests on 28 metals, its plasma frequencies missed the measured ones by 13% in the median and were mostly too high, most of all in the magnets Fe and FeSn, at 1.7 and 2.6 times the measured."}, "notes": ["BoltzTraP2 interpolated the bands from 4920 irreducible k-points. The sums over the Fermi surface are at 300 K, without spin–orbit coupling. The plasma frequency is Drude's, unscreened. All electrons are taken to have one mean free path λ, which isn't calculated. Correlations that make electrons heavier are left out."], "values": {"plasma_frequency_eV": 4.95, "rms_fermi_velocity_1e5_m_per_s": 4.95, "resistivity_times_mean_free_path_1e-16_ohm_m2": 11.3, "lowest_plasma_frequency_eV": 4.64, "highest_plasma_frequency_eV": 5.29, "resistivity_times_mean_free_path_along_best_axis_1e-16_ohm_m2": 9.98, "resistivity_times_mean_free_path_along_worst_axis_1e-16_ohm_m2": 12.4}, "structure": {"cell": {"a": 3.215, "b": 4.531, "c": 9.023}, "sites": [["Ta", "1a", 0, 0, 0], ["Ta", "1c", 0, 0, 0.5], ["Ta", "2r", 0, 0.5, 0.2482], ["Mo", "1f", 0.5, 0.5, 0], ["Mo", "2s", 0.5, 0, 0.256], ["Rh", "1h", 0.5, 0.5, 0.5]], "relaxed_in": "r²SCAN", "starting_structure": "a calculated one from the Alexandria database"}, "ground_state": {"method": "r²SCAN", "program": "dft", "energy_above_hull_meV_per_atom": 10, "magnetic_order": "none"}, "notes_on_the_results": {"notes": ["The plasma frequency is 5.29 eV along a, 4.90 along b and 4.64 along c, with a root mean square of 4.95. On their own k-mesh, these sums have 0.63 states per eV and atom at the Fermi level.", "The resistivity times λ is 9.98 × 10⁻¹⁶ Ω m² along a, 11.7 along b and 12.4 along c, with a harmonic mean of 11.3."]}, "run_times": {"this_property": ["r²SCAN single point with band energies (8 atoms, 324 k-points, bands at 112 k-points): 20 s on 4 vCPUs (AMD EPYC).", "r²SCAN single point with band energies, 12 runs (8 atoms, 324 k-points): from 8 s (bands at 320 k-points) to 22 s (bands at 1,230 k-points) on 16 vCPUs, summing to 3.0 min.", "BoltzTraP2, band interpolation and Boltzmann transport, 4 runs (8 atoms): from 6 s (7 bands, 112 irreducible k-points) to 20 s (8 bands, 1,815 irreducible k-points) on 4 vCPUs (Intel Xeon), summing to 41 s.", "BoltzTraP2, band interpolation and Boltzmann transport (8 atoms, 8 bands, 4,920 irreducible k-points): 87 s on 32 vCPUs (AMD EPYC).", "Together these used 99 vCPU-minutes."]}}